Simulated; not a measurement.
{"material": "an amorphous solid of 66.7% C, 33.3% H by atoms, at 1.8 g/cm³", "nominal_atomic_percent": {"C": 66.7, "H": 33.3}, "how_its_cells_were_made": "Learned potentials (NEPs) cooled 6 melts of about 132 atoms (starting temperature 4000 K) at 35 to 140 K/ps, at the stated density. Of several coolings of each, the amorphous one of lowest energy was annealed by the learned potential PET-MAD. The amorphous ones were 6 from NEP89. VASP, in r²SCAN+rVV10 without spin, then relaxed each glass's atoms at 0 K. Springs hindered gas molecules from forming while it was hot. The density is an input. So fast a quench leaves far more dangling bonds than a real film has, and the composition may really crystallise or unmix.", "cell": "Number 5 of 6. One cell's values scatter about the glass's.", "atoms_in_the_cell": {"C": 88, "H": 44}, "structure": {"method": "A learned potential's quench, last relaxed in r²SCAN+rVV10 by our DFT code.", "cubic_cell_side_angstrom": 10.053, "positions_angstrom": {"C": [[0.25, 9.56, 0.85], [9.99, 1.27, 5.01], [6.07, 8.22, 8.09], [8.3, 6.76, 5.18], [6.03, 0.59, 8.67], [8.91, 3.09, 6.36], [1.86, 9.33, 4.21], [1.43, 8.09, 6.32], [4.39, 5.28, 9.58], [9.88, 6.2, 10.03], [3.04, 7.26, 4.6], [5.14, 4.04, 9.98], [4.33, 0.96, 5.64], [5.07, 4.4, 4.95], [5.47, 1.66, 9.44], [4.71, 9.03, 9.99], [8.17, 0.39, 1.65], [9.29, 9.51, 1.7], [3.75, 7.42, 1.51], [2.7, 8.28, 3.7], [1.66, 8.47, 7.78], [6.9, 3.3, 8.25], [7.54, 6.94, 3.87], [3.83, 2.33, 5.24], [5.58, 9.3, 8.89], [4.56, 1.37, 0.45], [6.37, 6.09, 3.78], [0.26, 6.79, 8.91], [9.39, 3.22, 3.02], [0.74, 5.92, 1.04], [8.31, 2.75, 3.94], [2.22, 4.04, 9.21], [0.06, 0.08, 5.75], [7.2, 4.5, 7.58], [6.26, 6.22, 6.22], [2.57, 0.65, 7.37], [3.02, 6.29, 6.86], [9.01, 2.37, 5.21], [1.07, 3.82, 8.4], [3.53, 0.21, 6.54], [1.86, 0.53, 3.57], [3.99, 2.7, 3.79], [5.95, 5.58, 2.56], [1.11, 9.21, 5.4], [7.83, 9.77, 7.15], [2.92, 0.78, 2.68], [3.25, 8.43, 2.35], [6.1, 5.63, 7.55], [5.1, 4.45, 2.45], [7.75, 2.13, 8.01], [5.85, 6.87, 8.48], [0.54, 5.13, 2.13], [4.86, 3.67, 1.28], [0.8, 1.45, 3.88], [8.67, 5.33, 5.55], [6.0, 9.12, 5.58], [7.4, 7.21, 6.34], [4.62, 3.42, 6.0], [0.09, 2.91, 8.66], [1.68, 4.56, 4.32], [2.6, 6.24, 8.15], [1.65, 5.04, 3.07], [2.01, 9.69, 8.22], [4.34, 2.35, 1.44], [6.97, 9.97, 1.98], [3.66, 2.0, 2.65], [3.07, 5.14, 9.05], [5.86, 5.58, 5.04], [9.05, 9.54, 6.56], [8.24, 4.43, 6.5], [8.44, 5.86, 0.11], [6.84, 8.61, 6.83], [9.36, 4.47, 2.47], [3.43, 9.77, 1.9], [0.5, 2.44, 2.94], [5.78, 3.05, 9.17], [9.19, 2.38, 7.64], [1.65, 7.3, 8.69], [7.22, 0.84, 7.9], [6.79, 8.48, 2.1], [9.2, 8.53, 2.84], [7.86, 7.89, 2.96], [5.55, 0.47, 5.31], [2.56, 7.22, 5.88], [4.41, 7.68, 0.29], [4.95, 6.62, 9.54], [4.21, 0.02, 0.74], [4.73, 3.89, 3.7]], "H": [[7.56, 3.52, 4.09], [6.83, 8.08, 1.08], [0.56, 7.39, 6.37], [5.19, 5.06, 7.65], [7.84, 1.85, 3.54], [6.67, 8.89, 4.75], [10.0, 7.78, 2.77], [9.62, 1.4, 7.42], [3.79, 6.53, 4.3], [3.81, 9.22, 6.66], [3.7, 6.39, 1.81], [7.96, 6.88, 7.22], [1.0, 4.38, 7.48], [9.15, 8.48, 6.43], [1.72, 6.37, 0.96], [8.42, 5.01, 2.48], [2.77, 2.38, 5.52], [2.32, 1.7, 7.49], [1.08, 8.86, 0.92], [6.38, 5.97, 1.65], [6.11, 0.56, 2.08], [8.27, 4.78, 0.21], [1.18, 2.59, 2.12], [2.59, 4.66, 4.89], [2.45, 3.31, 9.98], [2.04, 9.86, 9.29], [0.09, 2.38, 9.62], [0.27, 0.25, 0.06], [4.01, 3.82, 6.81], [0.87, 4.06, 4.83], [8.05, 6.35, 1.0], [9.42, 4.95, 4.89], [9.24, 7.32, 5.07], [8.34, 1.43, 1.37], [7.89, 6.23, 9.31], [5.49, 2.98, 6.47], [3.73, 5.57, 6.5], [5.16, 8.42, 5.49], [2.06, 7.62, 9.65], [9.61, 6.96, 8.1], [5.81, 8.23, 2.5], [9.4, 9.11, 3.75], [2.56, 5.48, 2.71], [6.22, 1.08, 4.72]]}}, "density": {"method": "It's an input.", "g_per_cm3": 1.8}, "pressure": {"method": "The static pressure at that density, in r²SCAN+rVV10 by our DFT code.", "known_error": "It was within 1.5 GPa of VASP's in 19 films. It depends on the quench, and isn't a prediction of a deposited film's stress.", "gpa": 1.4}, "thermal_conductivity": {"method": "Calculated by the harmonic theory of Allen and Feldman, in r²SCAN+rVV10 without spin, by our plane-wave PAW DFT code. That relaxed the cell's atoms again at its volume, to 0.003 eV/Å, and found its force constants by perturbation theory, at 500 eV and the k-point (¼, ¼, ¼). They were interpolated to 4×4×4 wavevectors. The long-ranged forces of the Born charges are left out in this cell, where the filled and empty levels at that k-point, which may be a defect's, lie within 0.5 eV, and the levels there are smeared by 0.05 eV. A mode's diffusivity sums its couplings to the others by the heat flux, and we gave that sum's delta function a Gaussian's standard deviation of 2.5 meV, which is four spacings of the lower half of the modes. The modes have Bose–Einstein statistics, and the structure is frozen at every temperature. Anharmonicity, the long free paths of sound waves, any electrons' heat and a film's interfaces are left out.", "known_error": "It failed its check, and can read far too low. For 17 films of silicon nitride, silicon and carbon at room temperature, it gave a median 0.7 of the measured value, and 0.4 to 1.0 for eight in ten. It told them apart no better than one constant does. Hydrogenated silicon came out at a third of the measured value, and a bulk diamond-like carbon at under a tenth. Three carbon films read 0.8 to 1.5 at room temperature, and 0.4 to 0.9 at 100 K.", "at_300_k_w_per_m_k": 1.15, "along_x_y_and_z_at_300_k_w_per_m_k": [0.825, 1.37, 1.26], "by_temperature_w_per_m_k": {"100 K": 0.352, "150 K": 0.583, "200 K": 0.8, "250 K": 0.991, "300 K": 1.15, "400 K": 1.4, "500 K": 1.57, "600 K": 1.69}}, "run_times": ["r²SCAN+rVV10 relaxation, perturbation theory and Allen–Feldman sums in our DFT code (132 atoms): 602 s on 16 vCPUs (AMD EPYC)."]}